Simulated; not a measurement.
{"formula": "Mg8Cu2Au", "space_group": "C2/m", "property": "relaxed structure and formation energy", "method": {"name": "r²SCAN", "program": "dft", "known_error": "On alloys and other crystals with few anions or none in our tests, it missed measured formation enthalpies by 0.05 eV per atom and volumes by 1.5% on average. Its competing phases and elements may have used any of our builds. Put on one zero, their energies agreed within 0.13 meV per atom in nine of ten, but about one magnetic run in fifty ended in another state."}, "notes": ["A learned potential took the relaxation's first steps, and DFT finished it. No distortion of lower symmetry was looked for, except any that an order of spins or orbitals brings, so the crystal may be unstable against one.", "The values with spin–orbit coupling rest on a further run, with no atom moved. All the others leave it out.", "The hull is built from a list of measured and predicted phases of these elements, in the same method. Most of those were relaxed by a learned potential and then loosely by DFT, which in a few left the potential's cell as it was.", "In our tests the cohesive energies of 22 transition metals missed by 0.4 eV per atom on average, and a compound carries its elements' errors in proportion.", "The states at the Fermi level are averaged over about 0.1 eV.", "A label such as Mg1 counts that element's sites, in the structure's order.", "The formation energy is relative to hcp Mg, fcc Cu and fcc Au.", "Our list of phases has no other structure of this formula, so none was compared."], "values": {"formation_energy_eV_per_atom": -0.152, "energy_above_hull_meV_per_atom": 58, "cohesive_energy_eV_per_atom": 2.42, "band_gap_eV": 0.0, "states_at_fermi_level_per_eV_per_atom": 0.33, "unenhanced_sommerfeld_coefficient_mJ_per_K2_per_mol_of_atoms": 0.77, "density_g_per_cm3": 4.15, "volume_Å3_per_atom": 18.88, "magnetic_order": "none", "formation_energy_with_spin_orbit_eV_per_atom": -0.157, "band_gap_with_spin_orbit_eV": 0.0, "states_at_fermi_level_with_spin_orbit_per_eV_per_atom": 0.32, "dimensions_of_bonding": 3, "is_polar": false, "nearest_neighbours_Å": {"Mg–Cu": 2.65, "Mg–Au": 2.76}, "neighbours": {"Mg1": "2 Cu at 2.70 Å, 1 Au at 2.76 Å and 7 Mg (6 at 2.96 to 3.05 and 1 at 3.42 Å)", "Mg2": "3 Cu (1 at 2.65 and 2 at 2.88 Å), 1 Au at 2.78 Å and 8 Mg at 2.96 to 3.17 Å [distorted cuboctahedron]", "Mg3": "3 Cu (1 at 2.67 and 2 at 2.94 Å) and 8 Mg at 2.97 to 3.30 Å", "Mg4": "1 Cu at 2.66 Å, 2 Au at 2.82 Å and 8 Mg at 2.97 to 3.39 Å [1 more Cu at 3.35 Å]", "Cu": "9 Mg at 2.65 to 2.94 Å", "Au": "8 Mg (2 at 2.76, 2 at 2.78 and 4 at 2.82 Å) [distorted cube]"}, "lowest_mixture_of_other_formulas": [{"formula": "Mg2Cu", "space_group": "Fddd", "share_of_atoms": 0.545, "formation_energy_eV_per_atom": -0.095, "structure_is_from": "the Materials Project"}, {"formula": "Mg3Au", "space_group": "P6_3cm", "share_of_atoms": 0.364, "formation_energy_eV_per_atom": -0.434, "structure_is_from": "the Materials Project"}, {"formula": "Mg", "share_of_atoms": 0.091}], "energy_above_that_mixture_meV_per_atom": 58}, "structure": {"cell": {"a": 15.239, "b": 4.515, "c": 6.549, "beta": 112.79}, "sites": [["Mg", "4i", 0.1027, 0, 0.452], ["Mg", "4i", 0.1709, 0, 0.9412], ["Mg", "4i", 0.3107, 0, 0.7229], ["Mg", "4i", 0.4751, 0, 0.2305], ["Cu", "4i", 0.3197, 0, 0.3239], ["Au", "2a", 0, 0, 0]], "relaxed_in": "r²SCAN", "before_relaxation": {"source": "a calculated one from the Alexandria database", "space_group": "C2/m", "cell": {"a": 15.289, "b": 4.545, "c": 6.653, "beta": 113.18}, "sites": [["Mg", "4i", 0.1025, 0, 0.4517], ["Mg", "4i", 0.1715, 0, 0.9393], ["Mg", "4i", 0.312, 0, 0.7241], ["Mg", "4i", 0.4747, 0, 0.231], ["Cu", "4i", 0.3191, 0, 0.3262], ["Au", "2a", 0, 0, 0]]}}, "notes_on_the_results": {"notes": ["No moments survive from a start with parallel spins."]}, "run_times": {"relaxation_and_ground_state": ["The learned potential PET-MAD, first guess at the structure, which DFT may not use (11 atoms): 10 s on 4 vCPUs (AMD EPYC).", "r²SCAN single point, 2 runs (11 atoms): 13 s (160 k-points, light settings) and 16 s (48 k-points, spin-polarised) on 4 vCPUs (AMD EPYC).", "r²SCAN single point, 2 runs (11 atoms): 12 s (480 k-points) and 12 s (160 k-points, spin-polarised, light settings) on 16 vCPUs.", "r²SCAN relaxation, 2 runs (11 atoms): 15 s (200 k-points, 5 steps) and 22 s (480 k-points, 4 steps) on 16 vCPUs (AMD EPYC).", "r²SCAN single point with band energies (11 atoms, 243 k-points, bands at 296 k-points): 14 s on 16 vCPUs (AMD EPYC).", "r²SCAN single point with density of states (11 atoms, 135 k-points, 1,080-point k-mesh for the density of states): 12 s on 16 vCPUs (AMD EPYC).", "r²SCAN+SOC single point with density of states (11 atoms, 135 k-points, 1,080-point k-mesh for the density of states): 41 s on 16 vCPUs (AMD EPYC).", "Together these used 37 vCPU-minutes."]}}